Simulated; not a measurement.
{"formula": "Sr2RuO4", "space_group": "I4/mmm", "property": "the elastic constants, and the bulk, shear and Young's moduli", "method": {"name": "small strains, starting from the crystal as relaxed in rVV10", "program": "VASP 6.6.1", "run_in": "rVV10", "as_run": ["VASP strained the relaxed crystal, in rVV10."], "in_general": "The cell is strained slightly along each independent direction, its atoms are relaxed, and the elastic constants are read from the stresses, in the ground state's own method and magnetic order. The moduli are Hill's means for a dense polycrystal at 0 K. They say how a perfect crystal gives at first, and nothing of when it yields or breaks. Our DFT code, VASP or ABINIT gives the forces and stresses, and our own scripts fit the constants to them. Outside our DFT code they also relax the atoms, and they correct VASP's stress for its cutoff.", "caveats": ["The ground state's runs didn't search the filling of the open d or f shell, so a state of lower energy, perhaps with a gap, may have been missed."]}, "notes": ["VASP strained the relaxed crystal, in rVV10."], "structure": {"cell": {"a": 3.905, "c": 12.922}, "sites": [["Sr", "4e", 0, 0, 0.352], ["Ru", "2a", 0, 0, 0], ["O", "4c", 0, 0.5, 0], ["O", "4e", 0, 0, 0.1633]], "relaxed_in": "rVV10", "starting_structure": "a measured one from the Crystallography Open Database"}, "values": {"bulk_modulus_in_GPa": null, "shear_modulus_in_GPa": null, "Young's_modulus_in_GPa": null}, "notes_on_the_results": {"notes": ["Stiffness: no result. A strained cell's calculation didn't finish."]}, "run_times": {"this_calculation": ["The learned potential PET-OMat, finite-difference Hessian to precondition DFT's relaxation, 7 runs (28 atoms): 10 to 11 s each on 4 vCPUs (AMD EPYC), summing to 75 s.", "VASP, rVV10 relaxation in a fixed cell for the elastic constants, unfinished (28 atoms, 12×12×12 k-mesh, spin-polarised): 59 s on 32 vCPUs (Intel Xeon).", "Together these used 36 vCPU-minutes."]}}